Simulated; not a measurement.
{"formula": "CaNiAl9", "space_group": "P6_3/mmc", "property": "surface energy and work function", "of": {"face": "(1 0 -1 1)", "termination": "Al, with Al at 0.70 Å and 4 Al at 0.81 Å beneath it as cut"}, "method": {"name": "r²SCAN on a slab", "program": "dft", "known_error": "In our r²SCAN tests, work functions were 0.2 eV too low on average and up to 0.7 (37 faces of 16 crystals), and five elements' mean surface energies within 21% of measurement; compounds' are untested."}, "notes": ["The slab has no spin, so any moment that Ni would take up at the face is left out.", "The surface stress is rough: in our test on one face of a metal, it went from 0.8 to 1.9 N/m with the mesh and the thickness.", "The cut breaks 23.4 Al–Al (2.73 to 2.85 Å), 13.0 Ca–Al (3.29 to 3.77 Å), 2.6 Ni–Al (2.46 Å) and 1.3 Ca–Ca (3.95 Å) bonds per nm², for the two new faces together.", "The slab is bare and stoichiometric. A learned potential (PET-OMat) chose its cut and starting positions, from which r²SCAN relaxed it. A reconstruction may have been missed, and no other thickness was tried."], "values": {"surface_energy_J_per_m2": 0.93, "work_function_eV": 4.17, "tensile_surface_stress_averaged_over_directions_N_per_m": 1.6, "outer_atoms_move_out_from_slab_middle_A": {"Al": -0.07}}, "structure": {"cell": {"a": 7.516, "c": 7.907}, "sites": [["Ca", "2b", 0, 0, 0.25], ["Ni", "2c", "1/3", "2/3", 0.25], ["Al", "6h", 0.5229, 0.0458, 0.25], ["Al", "12k", 0.2088, 0.4176, 0.0163]], "relaxed_in": "r²SCAN", "starting_structure": "a calculated one from the Materials Project", "slab": {"atoms": 66, "thickness_A": 15.1, "surface_cell": {"a": 7.52, "b": 10.91, "gamma": 69.9}}}, "ground_state": {"method": "r²SCAN", "program": "dft", "energy_above_hull_meV_per_atom": 2, "magnetic_order": "none"}, "run_times": {"this_property": ["The learned potential PET-OMat, first guess at the structure, which DFT may not use (22 atoms): 9 s on 4 vCPUs (AMD EPYC).", "The learned potential PET-OMat, screening and relaxations of candidate slabs, 3 runs (at most 112 atoms): from 2.3 min (1 face) to 9.2 min (12 faces) on 16 vCPUs (AMD EPYC), summing to 15 min.", "r²SCAN relaxation in a fixed cell, 4 runs (25 k-points, cell with vacuum, 5 steps): from 31 s (44 atoms) to 44 s (66 atoms) on 16 vCPUs (AMD EPYC), summing to 2.4 min.", "r²SCAN single point, 7 runs: from 13 s (22 atoms, 576 k-points) to 64 s (66 atoms, 64 k-points, cell with vacuum) on 16 vCPUs (AMD EPYC), summing to 4.6 min.", "Together these used 5.8 vCPU-hours.", "These runs were for 4 cuts of its faces together."]}}